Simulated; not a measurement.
{"formula": "V7P4", "space_group": "C2/m", "property": "relaxed structure and formation energy", "method": {"name": "r²SCAN", "program": "dft", "known_error": "On compounds other than oxides and halides in our tests, it missed measured formation enthalpies by 0.06 eV per atom and volumes by 1.6% on average. Its competing phases and elements may have used any of our builds. Put on one zero, their energies agreed within 0.13 meV per atom in nine of ten, but about one magnetic run in fifty ended in another state."}, "notes": ["A learned potential took the relaxation's first steps, and DFT finished it. No distortion of lower symmetry was looked for, except any that an order of spins or orbitals brings, so the crystal may be unstable against one.", "The hull is built from a list of measured and predicted phases of these elements, in the same method. Most of those were relaxed by a learned potential and then loosely by DFT, which in a few left the potential's cell as it was.", "In our tests the cohesive energies of 22 transition metals missed by 0.4 eV per atom on average, and a compound carries its elements' errors in proportion.", "The states at the Fermi level are averaged over about 0.1 eV.", "A label such as V1 counts that element's sites, in the structure's order.", "The formation energy is relative to bcc V and black P (measured enthalpies usually start from red P or else from white P, which lies higher).", "Our list of phases has no other structure of this formula, so none was compared."], "values": {"formation_energy_eV_per_atom": -0.91, "energy_above_hull_meV_per_atom": 0, "cohesive_energy_eV_per_atom": 5.11, "band_gap_eV": 0.0, "states_at_fermi_level_per_eV_per_atom": 0.72, "unenhanced_sommerfeld_coefficient_mJ_per_K2_per_mol_of_atoms": 1.69, "density_g_per_cm3": 5.74, "volume_Å3_per_atom": 12.64, "magnetic_order": "none", "dimensions_of_bonding": 3, "is_polar": false, "nearest_neighbours_Å": {"V–P": 2.29}, "neighbours": {"V1 and V2": "4 P at 2.34 to 2.49 Å and 10 V (8 at 2.61 to 2.88 and 2 at 3.24 Å)", "V3 and V6": "5 P at 2.29 to 2.41 Å and 10 V at 2.61 to 3.24 Å", "V4": "5 P (2 at 2.43, 2 at 2.44 and 1 at 2.61 Å) and 12 V at 2.77 to 3.24 Å", "V5": "4 P (2 at 2.30, 1 at 2.35 and 1 at 2.50 Å) and 10 V at 2.65 to 3.24 Å", "V7": "5 P (2 at 2.39, 2 at 2.44 and 1 at 2.69 Å) and 11 V at 2.85 to 3.28 Å", "V8": "5 P (2 at 2.42, 2 at 2.44 and 1 at 2.80 Å) and 11 V at 2.68 to 3.28 Å", "P1": "7 V at 2.29 to 2.44 Å", "P2 and P4": "9 V at 2.30 to 2.80 Å", "P3": "8 V at 2.35 to 2.44 Å"}, "lowest_mixture_of_other_formulas": [{"formula": "V12P7", "space_group": "P-6", "share_of_atoms": 0.864, "formation_energy_eV_per_atom": -0.916, "structure_is_from": "the Materials Project"}, {"formula": "V2P", "space_group": "Pnma", "share_of_atoms": 0.136, "formation_energy_eV_per_atom": -0.871, "structure_is_from": "the Materials Project"}], "energy_above_that_mixture_meV_per_atom": 0}, "structure": {"cell": {"a": 13.844, "b": 3.238, "c": 12.821, "beta": 104.61}, "sites": [["V", "2a", 0, 0, 0], ["V", "2d", 0, 0.5, 0.5], ["V", "4i", 0.002, 0, 0.6604], ["V", "4i", 0.1777, 0, 0.5419], ["V", "4i", 0.1954, 0, 0.3091], ["V", "4i", 0.2099, 0, 0.7956], ["V", "4i", 0.3373, 0, 0.0297], ["V", "4i", 0.4298, 0, 0.8284], ["P", "4i", 0.0627, 0, 0.8468], ["P", "4i", 0.176, 0, 0.1101], ["P", "4i", 0.3699, 0, 0.3377], ["P", "4i", 0.3721, 0, 0.603]], "relaxed_in": "r²SCAN", "before_relaxation": {"source": "a guess, made by putting other elements into another crystal's structure, and relaxing or resizing it with learned potentials", "space_group": "C2/m", "cell": {"a": 13.891, "b": 3.216, "c": 12.86, "beta": 104.63}, "sites": [["V", "2a", 0, 0, 0], ["V", "2d", 0, 0.5, 0.5], ["V", "4i", 0.0037, 0, 0.6604], ["V", "4i", 0.1796, 0, 0.5415], ["V", "4i", 0.1955, 0, 0.3087], ["V", "4i", 0.2099, 0, 0.7952], ["V", "4i", 0.3372, 0, 0.03], ["V", "4i", 0.4302, 0, 0.8288], ["P", "4i", 0.063, 0, 0.8469], ["P", "4i", 0.1763, 0, 0.1099], ["P", "4i", 0.3696, 0, 0.3386], ["P", "4i", 0.373, 0, 0.6038]]}}, "notes_on_the_results": {"notes": ["Through its 4 to 5 P, each V shares a face with 0 to 1 V, edges with 8 to 12 V, and corners with 12 to 15 V (V–P–V 89 to 143°).", "The relaxed crystal is itself among the listed phases, one built by analogy with a form of Nb₇P₄.", "No lower state came from starting with parallel or opposed spins."]}, "run_times": {"relaxation_and_ground_state": ["The learned potential PET-OMat, first guess at the structure, which DFT may not use (22 atoms): 14 s on 4 vCPUs (AMD EPYC).", "r²SCAN single point, 22 runs: from 11 s (22 atoms, 192 k-points, light settings) to 78 s (44 atoms, 120 k-points, spin-polarised, light settings) on 16 vCPUs (AMD EPYC), summing to 13 min.", "r²SCAN relaxation (22 atoms, 144 k-points, 6 steps): 19 s on 16 vCPUs (AMD EPYC).", "r²SCAN single point with band energies (22 atoms, 192 k-points, bands at 214 k-points): 45 s on 16 vCPUs (AMD EPYC).", "Together these used 3.7 vCPU-hours."]}}